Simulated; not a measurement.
{"formula": "Ga2CrS4", "space_group": "P-1", "property": "lattice thermal conductivity", "of": {"temperature_K": 300}, "method": {"name": "the phonons' Boltzmann equation with three-phonon, four-phonon and isotope scattering but none by spins, and wave-like tunnelling between branches, on forces from r²SCAN+rVV10", "program": "The DFT code, phono3py 4.13 and FourPhonon 1.3, with our own scripts for the force constants", "known_error": "In our test of r²SCAN+rVV10 near 300 K on 14 crystals of layers or chains, and none of molecules, it was typically a factor of 1.4 from the measured value, and mostly too high. None of those was a metal or a magnet, or held hydrogen."}, "notes": ["The crystal is taken as perfectly ordered, and any mixing of its elements on one kind of site, as in a solid solution, would usually lower the conductivity, and greatly if their masses differ widely.", "The conductivity is a mean over directions, for the perfect lattice as it is at 0 K, whether or not that survives to this temperature.", "The force constants were fitted to the forces in 100 randomly displaced supercells, without the long-range forces of Born charges, for which the crystal's gap in r²SCAN+rVV10 is too narrow.", "Across weak bonds the value is the least sure: in three layered crystals, other random supercells moved it by 11 to 24%, and the ratio of the best direction to the worst by up to 37%.", "The forces are those of the antiferromagnetic state that was calculated, at 0 K. Heat that the spins carry is left out, and so is their scattering of phonons. That scattering would lower the lattice's part, above all where the spins are disordered. In our test at 300 K, MnF₂, MnO and MnTe, and NiO and Fe₂O₃ with a U, came out at 0.7 to 1.4 times their measured conductivities, but Cr₂O₃ at 3.4 times.", "The strongest bonds set the cubic forces' share, which says little of a loosely held atom.", "The carriers' medians are weighted by the heat that each mode carries, and that of the free path needn't be the product of the other two. These medians follow whichever modes still carry the heat, so more scattering can raise them.", "The carriers' speed along a direction is only its part that way, and the figures that name no direction are of the mean.", "Branches are counted from the lowest at each wavevector.", "The phonons' mesh has 1,615 wavevectors, and a listed mode's share of the heat is that of all its equivalent wavevectors together. The modes nearest Γ also stand for the longer waves that the mesh misses, so their shares, and those of the lowest frequencies, depend on the mesh.", "Tunnelling between branches is in the conductivity, and is left out of the shares of the heat and of the medians.", "The grains' walls are taken to scatter every phonon. The values by axis within one grain have the bulk crystal's tunnelling.", "An element's sites are numbered in the order in which the structure lists them.", "The heat capacity and the diffusivity too are the vibrations' alone.", "Wavevectors q are in the reciprocal axes of the conventional cell.", "The remaining notes are on the crystal's structure and ground state.", "The crystal's structure is within 0.1 Å of space group C2/m.", "r²SCAN+rVV10 can choose the wrong magnetic order, or give one to a crystal that really has none."], "caution": "The crystal's structure or ground state is in some doubt; see the notes after the results.", "structure": {"cell": {"a": 3.61, "b": 3.656, "c": 12.233, "alpha": 93.98, "beta": 90.06, "gamma": 119.01}, "sites": [["Ga", "2i", 0.3655, 0.73, 0.7122], ["Cr", "1a", 0, 0, 0], ["S", "2i", 0.3135, 0.6326, 0.3703], ["S", "2i", 0.3378, 0.6689, 0.8912]], "relaxed_in": "r²SCAN+rVV10", "starting_structure": "a calculated one from the Materials Project"}, "values": {"conductivity_W_per_m_K": 9.0, "conductivity_by_axis_W_per_m_K": {"a": 14, "b": 12, "c": 2.0}, "principal_conductivities_W_per_m_K": [1.9, 11, 14], "isotopically_pure_conductivity_W_per_m_K": 9.1, "conductivity_in_100_nm_grains_W_per_m_K": 5.7, "conductivity_by_axis_within_one_100_nm_grain_W_per_m_K": {"a": 9.4, "b": 7.4, "c": 0.74}, "frequency_below_which_heat_is_carried_in_100_nm_grains_cm-1": {"50%": 84, "90%": 134}, "percent_of_heat_by_the_lowest_three_branches_in_100_nm_grains": 48, "lattice_thermal_diffusivity_mm2_per_s": 4.9, "isochoric_heat_capacity_MJ_per_m3_K": 1.84, "heat_carriers": {"median_free_path_nm": 37, "median_speed_km_per_s": 2.5, "median_lifetime_ps": 14, "percent_of_heat_capacity_that_carries_half_the_heat": 2.3}, "heat_carriers_along_the_best_direction": {"median_speed_km_per_s": 2.1, "median_lifetime_ps": 13, "percent_of_heat_capacity_that_carries_half_the_heat": 1.8}, "heat_carriers_along_the_worst_direction": {"median_speed_km_per_s": 1.8, "median_lifetime_ps": 98, "percent_of_heat_capacity_that_carries_half_the_heat": 0.05}, "frequency_below_which_heat_is_carried_cm-1": {"50%": 67, "90%": 122}, "percent_of_heat_by_frequency_cm-1": {"0 to 20": 10, "20 to 40": 24, "40 to 60": 12, "60 to 80": 15, "80 to 100": 16, "100 to 120": 12, "120 to 140": 5, "140 to 160": 2, "over 160": 4}, "percent_of_heat_by_branch": {"1": 18, "2": 21, "3": 20, "4": 8, "5": 9, "6": 10, "7 to 21": 13}, "modes_that_carry_the_most_heat": [{"branch": 3, "at": "q = (1/19, 0, 0)", "equivalent_wavevectors": 2, "frequency_cm-1": 29, "speed_km_per_s": 5.2, "lifetime_ps": 100, "percent_of_heat": 2.1}, {"branch": 3, "at": "q = (1/19, −1/17, 0)", "equivalent_wavevectors": 2, "frequency_cm-1": 31, "speed_km_per_s": 5.0, "lifetime_ps": 78, "percent_of_heat": 1.6}, {"branch": 2, "at": "q = (1/19, 0, 0)", "equivalent_wavevectors": 2, "frequency_cm-1": 17, "speed_km_per_s": 3.3, "lifetime_ps": 160, "percent_of_heat": 1.3}, {"branch": 2, "at": "q = (1/19, −1/17, 0)", "equivalent_wavevectors": 2, "frequency_cm-1": 19, "speed_km_per_s": 3.2, "lifetime_ps": 140, "percent_of_heat": 1.1}, {"branch": 3, "at": "q = (1/19, 0, −1/5)", "equivalent_wavevectors": 2, "frequency_cm-1": 32, "speed_km_per_s": 4.5, "lifetime_ps": 79, "percent_of_heat": 1.1}, {"branch": 2, "at": "q = (0, 1/17, 0)", "equivalent_wavevectors": 2, "frequency_cm-1": 19, "speed_km_per_s": 3.1, "lifetime_ps": 120, "percent_of_heat": 0.9}, {"branch": 3, "at": "q = (1/19, 0, 1/5)", "equivalent_wavevectors": 2, "frequency_cm-1": 32, "speed_km_per_s": 4.6, "lifetime_ps": 60, "percent_of_heat": 0.8}, {"branch": 3, "at": "q = (0, 0, 1/5)", "equivalent_wavevectors": 2, "frequency_cm-1": 19, "speed_km_per_s": 3.2, "lifetime_ps": 99, "percent_of_heat": 0.8}], "heat_capacity_weighted_anharmonic_linewidth_percent_of_frequency": 1.3, "cubic_forces_at_classical_thermal_displacements_percent_of_harmonic": 20, "four_phonon_percent_of_heat_carrying_phonons_scattering": 7, "tunnelling_percent_of_conductivity": 1}, "ground_state": {"method": "r²SCAN+rVV10", "program": "dft", "energy_above_hull_meV_per_atom": 62, "magnetic_order": "antiferromagnetic", "kind_of_order_is_decided_in_this_method": false}, "notes_on_the_results": {"notes": ["The direction of the lowest principal value lies 2° from the normal to a and b.", "The conductivity would be 8% higher without four-phonon scattering, and 6% lower in the relaxation-time approximation.", "Our own correction for the longest sound waves, which phono3py's mesh samples poorly, gives 9% of the conductivity.", "By the fitted force constants, the lowest optical mode at Γ is 40 cm⁻¹, with 70% of its kinetic energy on Ga and 30% on S (29% on S1); and the lowest mode of the waves that double the cell, at q = (0, 0, 1/2), is 18 cm⁻¹, with 43% of its kinetic energy on S (29% on S2 and 14% on S1), 31% on Ga and 26% on Cr. Under 40 cm⁻¹ the fit can be off by tens of cm⁻¹, and can hide a weak instability.", "A separate calculation of its harmonic spectrum, by frozen waves, found no imaginary mode at its own wavevectors.", "The remaining notes are on the crystal's structure and ground state.", "The crystal's relaxation began in space group P-3m1 with 7 atoms in the primitive cell, and didn't keep that symmetry.", "Learned potentials relaxed some other structures of this formula and put them higher, and DFT didn't calculate them, so one may still be lower.", "The magnetic order is undecided, since the states that were compared may fill their orbitals differently.", "Calculated moments can open a gap as narrow as this crystal's in one that is really a metal, as r²SCAN's do in TaSe₂, though a real gap may also be wider."]}, "run_times": {"this_property": ["Drawing of randomly displaced supercells: 2 s on 4 vCPUs (AMD EPYC).", "r²SCAN+rVV10 single point, 104 runs (spin-polarised): from 32 s (42 atoms, 24 k-points) to 2.8 min (70 atoms, 16 k-points) on 16 vCPUs, summing to 1.8 h.", "phono3py and FourPhonon, phonon Boltzmann transport with three-phonon scattering and randomly sampled four-phonon processes, after a fit of force constants to given forces (7 atoms, 1,615 three-phonon q-points): 6.8 min on 16 vCPUs (Intel Xeon).", "Together these used 30 vCPU-hours."]}}